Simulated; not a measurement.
{"formula": "Ca4YTe5", "space_group": "I4/mmm", "property": "optical response and colour of a metal", "method": {"name": "r²SCAN+rVV10", "program": "dft", "known_error": "In our tests on 21 metals, its reflectance near 633 nm missed the measured one by 4 percentage points in the median, but by 19 to 28 in copper, TiN and AuAl₂, and in an earlier test by 38 in VN."}, "notes": ["The spectrum is that of independent particles, without local fields or spin–orbit coupling. The free electrons' damping isn't calculated, but taken as 0.1 eV. The transitions between bands are smeared by 0.1 eV, and their lifetimes, which would smooth peaks and dips, are left out.", "A reflectance is a flat surface's at normal incidence, and the colour is that of its mirror reflection in daylight. They and ε are means over polarisations. The film is free-standing and has that mean ε, and the sunlight is AM1.5G. The sphere is far smaller than the wavelength, and a value for a range is a mean over photon energy.", "The lowest plasmon is taken as the first energy at which ε₁ rises through zero with an ε₂ under 2, or under 5 if that zero is sharp. The strongest peak of energy loss can lie far higher."], "values": {"unscreened_plasma_energy_of_free_electrons_eV": 2.32, "least_unscreened_plasma_energy_over_polarisations_eV": 0.81, "polarisation_of_plasmon_and_onset": "across c", "lowest_plasmon_eV": 1.05, "interband_onset_eV": 2.83, "width_of_clear_window_above_plasmon_eV": 1.79, "reflectance_percent": {"450 nm": 25, "550 nm": 18, "633 nm": 15, "650 nm": 14}, "permittivity_at_633_nm": {"ε1": 5.1, "ε2": 0.37}, "interband_ε2": {"0.5 eV": 0.71, "0.75 eV": 12, "1 eV": 2.6, "1.25 eV": 1.5, "1.5 eV": 0.7, "2 eV": 0.27, "3 eV": 3.0, "5 eV": 7.8}, "colour_CIELAB": {"L*": 50, "a*": 0, "b*": -12, "C*": 12}, "sunlight_absorbed_by_an_opaque_piece_percent": 75, "daylight_through_a_10_nm_film_percent": 89, "width_of_hyperbolic_range_eV": 0.33, "absorption_of_a_small_sphere_in_water_um2_per_um3": {"400 to 700 nm": 1.6, "700 to 1350 nm": 7.6}, "mean_interband_ε2_from_800_to_2500_nm": 4.2}, "structure": {"cell": {"a": 4.44, "c": 31.534}, "sites": [["Ca", "4e", 0, 0, 0.1996], ["Ca", "4e", 0, 0, 0.4004], ["Y", "2a", 0, 0, 0], ["Te", "2b", 0, 0, 0.5], ["Te", "4e", 0, 0, 0.0983], ["Te", "4e", 0, 0, 0.3004]], "relaxed_in": "r²SCAN+rVV10", "starting_structure": "a calculated one from the Alexandria database"}, "ground_state": {"method": "r²SCAN+rVV10", "program": "dft", "energy_above_hull_meV_per_atom": 15, "magnetic_order": "none"}, "notes_on_the_results": {"notes": ["The free electrons' plasma energy is 2.32 eV (2.8 across c and 0.8 along c). The plasmon is given for light polarised across c, where the crystal conducts best. With the transitions between bands, the lowest plasmon lies at 1.05 eV, where that polarisation's ε₁ rises through zero and ε₂, with the free electrons' part, is 0.97. By axis, the lowest plasmons are: 1.05 eV across c and none under 8 eV (a zero at 0.17 eV is too damped) along c.", "Up to 8 eV, the mean ε₂ of the transitions between bands has local peaks of 14 at 0.7 eV and 9.9 at 5.4 eV. For light polarised across c, the ε₂ of the transitions between bands first reaches 1 at 2.83 eV. It stays under 1 from the plasmon up to 2.83 eV, which is a clear window of 1.79 eV.", "Between 0.5 and 5 eV, a small sphere of it in water absorbs with its most prominent peak at 0.87 eV, where its cross-section for each volume is 47 μm² per μm³ and ε is −3.3 + 1.3i for the polarisation that absorbs most. The sphere's plasmon needs ε₁ near −3.5 and a small ε₂.", "From 0.3 eV, the lowest energy that is looked at, to 0.63 eV the crystal is hyperbolic: ε₁ is negative for one polarisation and positive for another, and in both larger in size than ε₂. The loss matters least at 0.55 eV, where ε is −18 + 4.5i across c and 34 + 8.2i along c. Its upper end is set by the positive ε₁, and just beyond it ε is 33 + 33i along c."]}, "run_times": {"this_property": ["r²SCAN+rVV10 single point with independent-particle optics (10 atoms, 200 k-points, 109 empty bands, k·p interpolation between the k-points): 48 min on 4 vCPUs (AMD EPYC)."]}}